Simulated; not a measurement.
{"formula": "Cu5Al", "space_group": "P-62m", "property": "relaxed structure and formation energy", "method": {"name": "r²SCAN", "program": "dft", "known_error": "On alloys and other crystals with few anions or none in our tests, it missed measured formation enthalpies by 0.05 eV per atom and volumes by 1.5% on average. Its competing phases and elements may have used one too. Put on one zero, their energies agreed within 0.13 meV per atom in nine of ten, but about one magnetic run in fifty ended in another state."}, "notes": ["A learned potential took the relaxation's first steps, and DFT finished it. No distortion of lower symmetry was looked for, except any that an order of spins or orbitals brings, so the crystal may be unstable against one.", "The hull is built from a list of measured and predicted phases of these elements, in the same method. Most of those were relaxed by a learned potential and then loosely by DFT, which in a few left the potential's cell as it was.", "In our tests the cohesive energies of 22 transition metals missed by 0.4 eV per atom on average, and a compound carries its elements' errors in proportion.", "The states at the Fermi level are averaged over about 0.1 eV.", "A label such as Cu1 counts that element's sites, in the structure's order.", "The formation energy is relative to fcc Cu and fcc Al.", "Our list of phases has no other structure of this formula, so none was compared."], "structure": {"cell": {"a": 4.433, "c": 4.176}, "sites": [["Cu", "2c", "1/3", "2/3", 0], ["Cu", "3g", 0.3351, 0, 0.5], ["Al", "1a", 0, 0, 0]], "relaxed_in": "r²SCAN", "before_relaxation": {"source": "a calculated one from the Alexandria database", "space_group": "P-62m", "cell": {"a": 4.48, "c": 4.24}, "sites": [["Cu", "2c", "1/3", "2/3", 0], ["Cu", "3g", 0.3342, 0, 0.5], ["Al", "1a", 0, 0, 0]]}}, "values": {"formation_energy_eV_per_atom": -0.137, "energy_above_hull_meV_per_atom": 0, "cohesive_energy_eV_per_atom": 3.98, "band_gap_eV": 0.0, "states_at_fermi_level_per_eV_per_atom": 0.27, "unenhanced_sommerfeld_coefficient_mJ_per_K2_per_mol_of_atoms": 0.63, "density_g_per_cm3": 8.05, "volume_Å3_per_atom": 11.84, "magnetic_order": "none", "dimensions_of_bonding": 3, "is_polar": false, "nearest_neighbours_Å": {"Cu–Cu": 2.55, "Cu–Al": 2.56}, "neighbours": {"Cu1": "9 Cu at 2.56 Å and 3 Al at 2.56 Å [anticuboctahedron]", "Cu2": "10 Cu (4 at 2.55, 4 at 2.56 and 2 at 2.57 Å) and 2 Al at 2.56 Å [anticuboctahedron]", "Al": "12 Cu at 2.56 Å [anticuboctahedron]"}, "lowest_mixture_of_other_formulas": [{"formula": "Cu10Al3", "space_group": "P6_3/m", "share_of_atoms": 0.722, "formation_energy_eV_per_atom": -0.188, "structure_is_by_analogy": true}, {"formula": "Cu", "share_of_atoms": 0.278}], "energy_above_that_mixture_meV_per_atom": -1}, "notes_on_the_results": {"notes": ["The relaxed crystal is itself among the listed phases, one from Alexandria.", "No lower state came from starting with parallel spins."]}, "run_times": {"relaxation_and_ground_state": ["The learned potential PET-MAD, first guess at the structure, which DFT may not use (6 atoms): 12 s on 4 vCPUs (AMD EPYC).", "r²SCAN single point, 5 runs (6 atoms): from 4 s (150 k-points, spin-polarised) to 11 s (1,452 k-points) on 4 vCPUs (AMD EPYC), summing to 38 s.", "r²SCAN relaxation (6 atoms, 9×9×9 k-mesh, 6 steps): 9 s on 4 vCPUs (AMD EPYC 9R45).", "r²SCAN single point with band energies (6 atoms, 810 k-points, bands at 255 k-points): 17 s on 4 vCPUs (AMD EPYC 9R45).", "Together these used 5.1 vCPU-minutes."]}}